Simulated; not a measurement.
{"formula": "PdAuF6", "space_group": "P2_1/c", "property": "lattice thermal conductivity", "of": {"temperature_K": 300}, "method": {"name": "the phonons' Boltzmann equation by relaxation times, with three-phonon and isotope scattering but none by spins, and wave-like tunnelling between branches, on forces from r²SCAN+rVV10", "program": "The DFT code and phono3py 4.13, with our own scripts for the force constants", "known_error": "In our tests near 300 K, some in PBEsol, crystals that were too anharmonic for this method or had imaginary modes came out at 0.3 to 4 times the measured value."}, "notes": ["The crystal is taken as perfectly ordered, and any mixing of its elements on one kind of site, as in a solid solution, would usually lower the conductivity, and greatly if their masses differ widely.", "The forces are those of the antiferromagnetic state that was calculated, at 0 K. Heat that the spins carry is left out, and so is their scattering of phonons. That scattering would lower the lattice's part, above all where the spins are disordered. In our test at 300 K, MnF₂, MnO and MnTe, and NiO and Fe₂O₃ with a U, came out at 0.7 to 1.4 times their measured conductivities, but Cr₂O₃ at 3.4 times.", "Wavevectors q are in the reciprocal axes of the conventional cell.", "The values leave out spin–orbit coupling.", "The remaining notes are on the crystal's structure and ground state.", "Without a U, the gap in r²SCAN+rVV10 of a compound with moments on an open d shell can be several times too narrow.", "With spin–orbit coupling a gap in r²SCAN+rVV10 is usually too narrow, so it needn't be nearer the real one than the gap without.", "r²SCAN+rVV10 can choose the wrong magnetic order, or give one to a crystal that really has none."], "caution": "Some of these results are doubtful; see the notes after them.", "structure": {"cell": {"a": 4.947, "b": 5.332, "c": 10.068, "beta": 125.22}, "sites": [["Pd", "2a", 0, 0, 0], ["Au", "2d", 0.5, 0, 0.5], ["F", "4e", 0.063, 0.0683, 0.2025], ["F", "4e", 0.2419, 0.6873, 0.0831], ["F", "4e", 0.4143, 0.1692, 0.0801]], "relaxed_in": "r²SCAN+rVV10", "starting_structure": "a calculated one from the Alexandria database"}, "values": {"conductivity_W_per_m_K": null}, "ground_state": {"method": "r²SCAN+rVV10", "program": "dft", "energy_above_hull_meV_per_atom": 59, "magnetic_order": "antiferromagnetic"}, "notes_on_the_results": {"notes": ["Those differ slightly, which adds to the error of any difference between the runs, and can by itself fail a check.", "The conductivity isn't settled, since the fitted force constants give imaginary phonons, among them one of 6i cm⁻¹ at q = (0, 0, 1/3) (in the Brillouin zone of P2_1/c), moving the atoms mostly along b, with 47% of its kinetic energy on Au, 28% on F and 25% on Pd, which may be the fit's error or a real instability.", "With the imaginary modes simply left out, phono3py gives 3.1 W/(m K) at 300 K, as a mean over directions, with principal values from 1.8 to 3.7. That is by relaxation times and tunnelling, and without four-phonon scattering. It may be far off, and counts as no value. In our test in DFT, five real crystals with modes of up to 110i cm⁻¹ came out at 0.3 to 1.9 times their measured conductivities.", "In its harmonic spectrum, by frozen waves, a mode at Γ or on the zone's boundary is too soft, beside the calculation's noise, to be sure of its frequency or that it's real.", "The remaining notes are on the crystal's structure and ground state.", "Another structure of this formula, one built by analogy with a form of AgPdF₆, in space group P-1, lies 10 meV per atom below the crystal."]}, "run_times": {"this_property": ["Drawing of randomly displaced supercells: 2 s on 4 vCPUs (AMD EPYC).", "r²SCAN+rVV10 single point, 6 runs (spin-polarised): from 74 s (48 atoms, 12 k-points) to 8.9 min (80 atoms, 12 k-points) on 16 vCPUs, summing to 26 min.", "r²SCAN+rVV10 single point, 84 runs (spin-polarised): from 18 s (64 atoms, 12 k-points) to 2.2 min (80 atoms, 12 k-points) on 16 vCPUs, summing to 66 min.", "PBEsol+U single point, 4 runs (16 atoms, spin-polarised): from 17 s (24 k-points, light settings) to 28 s (48 k-points) on 4 vCPUs (Intel Xeon), summing to 97 s.", "PBEsol+U single point (16 atoms, 192 k-points, spin-polarised): 40 s on 16 vCPUs (Intel Xeon).", "PBEsol+U search for the lowest filling of the orbitals, 2 runs (16 atoms, 12 k-points, spin-polarised, light settings): 13 to 15 s each on 4 vCPUs (Intel Xeon).", "PBEsol+U relaxation, 2 runs (16 atoms, spin-polarised): 18 s (90 k-points, 9 steps) and 22 s (180 k-points, 2 steps) on 16 vCPUs (Intel Xeon).", "PBEsol+U single point with band energies, 2 runs (16 atoms, 180 k-points, spin-polarised): 47 s (bands at 34 k-points) and 49 s (bands at 320 k-points) on 16 vCPUs (Intel Xeon).", "PBEsol+U DFPT permittivity and Born charges with their ground state (16 atoms, 180 k-points, further k-points of its own for the field's response, spin-polarised): 1.7 min on 16 vCPUs (Intel Xeon).", "phono3py, harmonic phonons, after a fit of force constants to given forces (16 atoms, 495 q-points): 75 s on 16 vCPUs (Intel Xeon).", "phono3py, phonon Boltzmann transport by relaxation times with three-phonon scattering, after a fit of force constants to given forces (16 atoms, 495 q-points): 3.5 min on 16 vCPUs (Intel Xeon).", "Together these used 27 vCPU-hours."]}}